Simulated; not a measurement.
{"formula": "C7H8OS2", "space_group": "Pca2_1", "property": "electric field gradients and quadrupole couplings", "method": {"name": "r²SCAN+rVV10", "program": "dft", "known_error": "In our tests on 74 crystals, 83 quadrupole couplings of various elements lay typically 10% from the measured ones, and within 25% four times in five, though small ones can be far off."}, "notes": ["The gradients are for atoms at rest. Vzz is the tensor's principal value of largest size. A coupling is the size of eQVzz/h, for the isotope's tabulated quadrupole moment Q (Stone, IAEA, INDC(NDS)-0833, 2021). A site's number counts its element's sites in the structure's order.", "Our tests had no ²H. Where water or a CH₃, NH₃ or NH₄ group turns, a measured coupling is an average, and can be far smaller.", "The remaining notes are on the crystal's structure and ground state.", "In a crystal of molecules, the gap in r²SCAN+rVV10 was typically 35 to 45% narrower than by G₀W₀ in our tests."], "caution": "Some of these results are doubtful; see the notes after them.", "values": {"sites": {"C1": {"Vzz_1e21_V_per_m2": 3.04, "asymmetry": 0.3}, "C2": {"Vzz_1e21_V_per_m2": -1.16, "asymmetry": 0.93}, "C3": {"Vzz_1e21_V_per_m2": 2.75, "asymmetry": 0.6}, "C4": {"Vzz_1e21_V_per_m2": 2.41, "asymmetry": 0.32}, "C5": {"Vzz_1e21_V_per_m2": 2.86, "asymmetry": 0.33}, "C6": {"Vzz_1e21_V_per_m2": 2.7, "asymmetry": 0.66}, "C7": {"Vzz_1e21_V_per_m2": 2.7, "asymmetry": 0.41}, "H1": {"Vzz_1e21_V_per_m2": 2.72, "asymmetry": 0.03, "isotope": "2H", "quadrupole_coupling_size_MHz": 0.188, "highest_NQR_line_MHz": 0.142}, "H2": {"Vzz_1e21_V_per_m2": 2.7, "asymmetry": 0.02, "isotope": "2H", "quadrupole_coupling_size_MHz": 0.187, "highest_NQR_line_MHz": 0.141}, "H3": {"Vzz_1e21_V_per_m2": 2.87, "asymmetry": 0.07, "isotope": "2H", "quadrupole_coupling_size_MHz": 0.198, "highest_NQR_line_MHz": 0.152}, "H4": {"Vzz_1e21_V_per_m2": 2.6, "asymmetry": 0.02, "isotope": "2H", "quadrupole_coupling_size_MHz": 0.18, "highest_NQR_line_MHz": 0.136}, "H5": {"Vzz_1e21_V_per_m2": 2.83, "asymmetry": 0.07, "isotope": "2H", "quadrupole_coupling_size_MHz": 0.196, "highest_NQR_line_MHz": 0.15}, "H6": {"Vzz_1e21_V_per_m2": 2.75, "asymmetry": 0.07, "isotope": "2H", "quadrupole_coupling_size_MHz": 0.19, "highest_NQR_line_MHz": 0.146}, "H7": {"Vzz_1e21_V_per_m2": 2.6, "asymmetry": 0.0, "isotope": "2H", "quadrupole_coupling_size_MHz": 0.18, "highest_NQR_line_MHz": 0.135}, "H8": {"Vzz_1e21_V_per_m2": 2.76, "asymmetry": 0.08, "isotope": "2H", "quadrupole_coupling_size_MHz": 0.191, "highest_NQR_line_MHz": 0.147}, "O": {"Vzz_1e21_V_per_m2": 13.5, "asymmetry": 0.53, "Vzz_axis": "towards a neighbouring S", "isotope": "17O", "quadrupole_coupling_size_MHz": 8.33, "highest_NQR_line_MHz": 2.38}, "S1": {"Vzz_1e21_V_per_m2": -24.3, "asymmetry": 0.81, "isotope": "33S", "quadrupole_coupling_size_MHz": 40.8, "highest_NQR_line_MHz": 22.5}, "S2": {"Vzz_1e21_V_per_m2": -18.5, "asymmetry": 0.25, "isotope": "33S", "quadrupole_coupling_size_MHz": 31.1, "highest_NQR_line_MHz": 15.7}}}, "structure": {"cell": {"a": 10.803, "b": 6.407, "c": 10.273}, "sites": [["C", "4a", 0.0429, 0.2182, 0], ["C", "4a", 0.0633, 0.2375, 0.1465], ["C", "4a", 0.1062, 0.3824, 0.9209], ["C", "4a", 0.1864, 0.1426, 0.1839], ["C", "4a", 0.185, 0.363, 0.5264], ["C", "4a", 0.1983, 0.2327, 0.6283], ["C", "4a", 0.224, 0.4454, 0.9367], ["H", "4a", -0.0104, 0.1559, 0.1987], ["H", "4a", 0.0558, 0.7849, 0.4773], ["H", "4a", 0.0516, 0.452, 0.8438], ["H", "4a", 0.0611, 0.4022, 0.1746], ["H", "4a", 0.0902, 0.4097, 0.5062], ["H", "4a", 0.1138, 0.187, 0.6779], ["H", "4a", 0.1953, 0.1276, 0.2898], ["H", "4a", 0.2588, 0.5626, 0.8693], ["O", "4a", 0.0949, 0.7551, 0.2161], ["S", "4a", 0.1012, 0.9568, 0.9513], ["S", "4a", 0.1845, 0.867, 0.1308]], "relaxed_in": "r²SCAN+rVV10", "starting_structure": "a measured one from the Crystallography Open Database"}, "ground_state": {"method": "r²SCAN+rVV10", "program": "dft", "energy_above_hull_meV_per_atom": 221, "magnetic_order": "none"}, "notes_on_the_results": {"notes": ["By Löwdin's projections, O's p orbital along the axis of Vzz holds 1.40 electrons, and the two across it 1.76 each on average. These counts move charge from anions to cations, so they compare only between sites with like neighbours, and to about 0.03 electron. In our tests such counts followed large changes of a gradient, but not always those of about 10%.", "Where the asymmetry is near 1, Vzz's sign and axis say little.", "The remaining notes are on the crystal's structure and ground state.", "Its volume ends 6% smaller than in the measured structure from which it began. The calculation leaves out thermal and zero-point expansion."]}, "run_times": {"this_property": ["r²SCAN+rVV10 single point with electric field gradients (72 atoms, 54 k-points): 34 s on 16 vCPUs (Intel Xeon).", "r²SCAN+rVV10 single point (72 atoms, 54 k-points): 51 s on 16 vCPUs (Intel Xeon).", "Together these used 23 vCPU-minutes."]}}